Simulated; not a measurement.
{"formula": "Nb2WFe", "space_group": "P4/mmm", "property": "electric field gradients and quadrupole couplings", "method": {"name": "r²SCAN", "program": "dft", "known_error": "In our tests on 74 crystals, none a known magnet or with a U, 83 quadrupole couplings lay typically 10% from the measured ones, but small ones can be far off, and in four salts with nearly degenerate d orbitals Fe's Mössbauer splittings were mostly 1.6 to 3 times too large."}, "notes": ["The gradients are for atoms at rest. Vzz is the tensor's principal value of largest size. A coupling is the size of eQVzz/h, for the isotope's tabulated quadrupole moment Q (Stone, IAEA, INDC(NDS)-0833, 2021).", "Spin–orbit coupling is left out, which can move the gradients at and beside W. In our tests it moved some heavy elements' by next to nothing, and Bi's in Bi₂Se₃ by over half.", "We haven't compared a gradient at W with measurement, so the known error doesn't cover it.", "The gradients are those of the magnetic state, whose order, uneven filling of the orbitals or slight distortion can give a site a gradient or an asymmetry that the structure's symmetry forbids. Where it makes a site's atoms differ, the largest is given. An NQR line leaves out the hyperfine field of that order, which would split it.", "The remaining notes are on the crystal's structure and ground state.", "r²SCAN puts the magnetic metals Cr, Fe and Co too low in energy beside many of their compounds, so one that has been made can seem unstable, most of all where that element is among its competing phases.", "r²SCAN can give a metal moments that are too large, or that the real one lacks, and can choose the wrong order."], "caution": "Some of these results are doubtful; see the notes after them.", "structure": {"cell": {"a": 3.197, "c": 6.223}, "sites": [["Nb", "2g", 0, 0, 0.2558], ["W", "1c", 0.5, 0.5, 0], ["Fe", "1d", 0.5, 0.5, 0.5]], "relaxed_in": "r²SCAN", "starting_structure": "a calculated one from the Alexandria database"}, "values": {"sites": {"Nb": {"Vzz_1e21_V_per_m2": 2.0, "asymmetry": 0.0, "Vzz_axis": "along c (towards a neighbouring Nb)", "isotope": "93Nb", "quadrupole_coupling_size_MHz": 15.5, "highest_NQR_line_MHz": 2.58}, "W": {"Vzz_1e21_V_per_m2": 8.15, "asymmetry": 0.0}, "Fe": {"Vzz_1e21_V_per_m2": -1.48, "asymmetry": 0.0}}}, "ground_state": {"method": "r²SCAN", "program": "dft", "energy_above_hull_meV_per_atom": 77, "magnetic_order": "ferromagnetic"}, "notes_on_the_results": {"notes": ["By Löwdin's projections, Nb's d orbitals hold 4.38 electrons, and dxy + dx²−y² − (dxz + dyz)/2 − dz² is +0.01, with z along the axis of Vzz. These counts move charge from anions to cations, so they compare only between sites with like neighbours, and to about 0.03 electron. A positive imbalance makes Vzz more positive, but uneven p orbitals, which aren't counted, often outweigh it.", "At W and Fe, a coarser mesh of k-points may change the gradient by up to a quarter, or by 0.04 × 10²¹ V/m² where it is small."]}, "run_times": {"this_property": ["r²SCAN single point with electric field gradients, 2 runs (4 atoms, spin-polarised): 32 s (5,832 k-points) and 99 s (15,552 k-points) on 16 vCPUs.", "r²SCAN single point (4 atoms, 3,600 k-points, spin-polarised): 73 s on 4 vCPUs (AMD EPYC).", "Together these used 40 vCPU-minutes."]}}